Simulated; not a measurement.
{"material": "amorphous SiO₂/largely crystalline HfO₂ with an oxide layer of 50% Ba and 50% Ca", "family": "dipole layers between amorphous silica and largely crystalline hafnia", "design": {"dopant": "Ca", "codopant": "Ba", "share": 50}, "added_cations_1e14_per_cm2": {"Ba": 3.63, "Ca": 3.63}, "method": "Learned potentials made this structure. NEP89 quenched the two films, and PET-MAD relaxed them, and then, with every mass set to 25 u, melted the middle of the stack at 5000 K, held it at 3200 K for 4.5 ps, cooled it to 1400 K in 9 ps and then to 100 K, and relaxed it. r²SCAN at 500 eV (PAW, Γ point, dipole correction) then relaxed it for up to 12 steps, towards 0.12 eV/Å. Atoms tagged 0 stayed where the potentials put them, and those tagged 2 moved as one body. The undoped stacks' and crystalline oxides' values were calculated beforehand in the DFT code, with the same PAW files. A threshold shift is the vacuum step of a blank, which is the same stack with a layer of HfO₂, less this stack's.", "check_against_measurements": "This method missed its check: for six elements, differences between mean shifts were 0.32 V off, where 0.25 was allowed and predicting no change gives 0.44. That supports a large change's direction, and not its size. The other quantities are unchecked. No measured shift was compared for Ba. No measured shift was compared for Ca.", "limits": "There is no silicon channel, gate metal or fixed charge, and the layer was put at the interface by hand. The potentials have no explicit long-range electrostatics. PET-MAD's energies favour large dipoles more than r²SCAN's do, so it probably exaggerates differences between layers. The slab's free faces can set its gap. The melt's height is fixed by an assumed volume for each oxide, which the added thickness mostly repeats.", "note": "This is one small glass. Its step scatters from glass to glass by 0.6 to 1.2 V, depending on the layer, so only the mean of many is a prediction. A state's shares are as the DFT code divides it among the atoms, and another division would give other shares.", "zero_of_the_shifts": "The blank only adds HfO₂ to HfO₂, which should shift nothing, yet its vacuum step lies 0.26 ± 0.05 V from that of the stack with no layer, for an unknown cause. So the zero of these shifts is unsure by about that much, and those from the blank were mostly more negative than the measured ones.", "threshold_shift_of_all_cells_V": {"mean": -1.093, "standard_error": 0.077, "cells": 128, "mean_from_the_stack_with_no_layer": -0.828}, "r2SCAN": {"vacuum_step_hafnia_less_silica_eV": 0.393, "slab_gap_eV": 3.663, "highest_filled_state_shares": {"Si": 0.03, "O": 0.94, "Hf": 0.0, "Ba": 0.0, "Ca": 0.03}, "lowest_empty_state_shares": {"Si": 0.17, "O": 0.68, "Hf": 0.0, "Ba": 0.02, "Ca": 0.13}, "threshold_shift_V": -2.087, "largest_force_left_eV_per_angstrom": 0.155, "dopants": {"Ba": {"effective_coordination_number": 5.49, "oxygen_bond_angstrom": 2.71, "share_of_its_oxygens_on_Si": 0.62, "share_of_its_oxygens_on_Hf": 0.48}, "Ca": {"effective_coordination_number": 3.84, "oxygen_bond_angstrom": 2.268, "share_of_its_oxygens_on_Si": 0.87, "share_of_its_oxygens_on_Hf": 0.33}}, "Si_O_Si_bridges": 40, "oxygens_on_one_Si": 16, "O_O_bonds": 0}, "structure_from_the_learned_potentials": {"cell_angstrom": [10.5, 10.5, 29.0], "elements": "Si O O O O O Si O O O O O Si Si O Si O O O Si O O O Si O Si Si Si O O Si Si O Si Si Si O O O Si Si O Si O O Si O O O O O Si O Si O O O O Si O Si O Si O O O O O O O O O O O O O O O Hf Hf O O O O O Hf Hf Hf Hf O O O O O O O Hf O Hf Hf O Hf O Hf Hf O O O O O Hf O O O O O O Hf O O O Hf O O Hf Hf O Hf O O Hf O Hf Hf O Hf O O O O O O Hf Hf Ba Ba Ca Ba O O Ca O Ca Ba O O Ca O O O", "tags": "1101111100111111100001001000011101100010000010000010101010100010111001111112221212212121112122112122222122211121121221121211111222122122111222111111111111111111", "positions_angstrom": [[10.328, 2.451, 11.716], [8.901, 6.966, 11.405], [5.498, 1.942, 7.681], [5.478, 8.587, 11.865], [0.299, 4.018, 11.63], [3.846, 7.491, 10.013], [2.602, 6.719, 9.355], [8.99, 7.587, 18.039], [8.62, 5.064, 6.582], [3.021, 6.167, 7.888], [5.028, 2.904, 11.788], [7.714, 4.627, 11.528], [5.399, 7.834, 10.479], [6.987, 0.13, 15.105], [1.358, 9.506, 11.785], [6.021, 8.425, 13.458], [6.232, 6.455, 10.566], [2.45, 4.68, 5.678], [6.457, 4.384, 7.91], [3.416, 8.642, 6.142], [3.221, 0.674, 7.321], [8.29, 5.81, 9.103], [1.993, 8.897, 6.938], [6.089, 3.212, 6.859], [6.973, 7.127, 13.615], [8.752, 9.887, 7.204], [2.376, 6.126, 6.373], [6.188, 8.374, 7.693], [5.011, 3.895, 5.856], [4.102, 1.467, 9.754], [1.889, 4.455, 11.553], [3.758, 2.134, 11.242], [9.232, 0.253, 5.904], [7.836, 5.979, 10.7], [8.886, 2.699, 14.311], [0.744, 7.982, 7.465], [3.233, 3.182, 7.674], [9.786, 8.64, 7.376], [1.225, 7.639, 9.013], [7.53, 5.58, 7.697], [8.826, 3.444, 6.483], [0.48, 1.343, 7.521], [0.002, 1.269, 5.962], [3.533, 9.895, 5.112], [1.94, 5.764, 10.493], [3.462, 3.5, 6.075], [7.404, 2.807, 6.011], [4.726, 8.61, 7.076], [8.807, 0.345, 8.523], [3.287, 2.171, 5.168], [8.075, 4.069, 14.55], [3.953, 1.818, 8.223], [0.917, 1.537, 12.393], [2.821, 0.724, 5.715], [2.468, 4.83, 12.967], [9.991, 2.781, 5.555], [8.964, 2.353, 12.607], [9.069, 2.975, 8.025], [1.893, 0.224, 12.653], [6.768, 6.92, 7.275], [9.789, 1.638, 8.582], [0.836, 6.633, 6.535], [1.086, 6.833, 16.486], [7.237, 9.408, 7.029], [3.324, 0.882, 12.142], [10.014, 1.926, 10.159], [2.601, 3.208, 10.804], [3.229, 7.18, 5.461], [1.272, 0.677, 5.201], [4.724, 8.296, 14.364], [1.792, 8.341, 16.582], [6.089, 8.686, 9.267], [0.926, 6.564, 18.218], [0.907, 1.785, 20.012], [8.927, 1.83, 20.285], [10.096, 5.361, 23.839], [2.039, 5.367, 23.878], [7.607, 3.619, 22.07], [2.676, 5.29, 18.326], [0.891, 0.111, 23.459], [2.819, 1.926, 16.533], [10.133, 3.611, 21.881], [2.04, 8.86, 23.878], [1.212, 0.138, 18.166], [4.84, 5.373, 23.82], [10.308, 0.067, 19.753], [3.471, 8.866, 22.344], [10.18, 3.479, 19.731], [2.456, 8.893, 18.551], [3.889, 3.625, 18.124], [4.842, 1.872, 23.822], [0.945, 8.765, 19.857], [10.133, 7.113, 21.882], [4.882, 7.118, 21.861], [8.985, 0.216, 18.238], [6.216, 5.344, 19.638], [8.724, 5.369, 22.366], [3.604, 7.148, 18.34], [8.723, 1.869, 22.366], [0.891, 7.114, 23.46], [7.609, 7.121, 22.07], [6.132, 0.121, 23.453], [4.84, 8.87, 23.818], [2.376, 1.831, 18.56], [0.892, 3.612, 23.461], [2.353, 0.113, 22.06], [4.88, 3.616, 21.865], [10.381, 2.666, 14.883], [7.635, 9.584, 16.155], [3.633, 5.265, 20.18], [6.133, 3.62, 23.453], [6.259, 1.946, 20.105], [3.717, 8.913, 20.223], [7.28, 5.37, 23.883], [3.692, 1.835, 20.13], [2.355, 3.616, 22.063], [10.096, 8.869, 23.838], [7.514, 8.979, 18.174], [6.306, 3.093, 17.726], [2.042, 1.862, 23.878], [4.445, 3.761, 15.145], [6.133, 7.12, 23.45], [9.019, 3.274, 18.152], [2.193, 5.602, 16.319], [5.091, 0.103, 19.757], [7.665, 1.807, 18.629], [3.717, 10.483, 18.19], [3.472, 1.865, 22.346], [7.283, 1.872, 23.888], [7.605, 0.122, 22.072], [5.227, 7.147, 19.611], [7.28, 8.872, 23.884], [3.471, 5.368, 22.346], [5.195, 3.67, 19.741], [2.352, 7.116, 22.059], [8.723, 8.871, 22.364], [8.912, 8.925, 20.232], [9.387, 5.362, 20.139], [6.254, 8.91, 19.919], [4.88, 0.119, 21.865], [10.1, 1.862, 23.834], [10.131, 0.109, 21.879], [10.026, 7.252, 19.67], [4.78, 2.473, 16.446], [5.239, 5.121, 13.249], [7.085, 2.397, 10.632], [0.401, 7.769, 11.192], [10.41, 10.493, 15.839], [5.548, 0.799, 15.529], [6.272, 7.436, 17.883], [8.849, 5.988, 13.625], [1.352, 3.774, 18.613], [3.639, 9.766, 15.489], [7.794, 5.382, 17.147], [10.344, 6.665, 15.498], [6.381, 0.276, 18.187], [2.005, 3.66, 14.989], [8.082, 1.359, 14.9], [6.825, 9.861, 13.674], [1.967, 10.454, 14.224]]}, "structure_after_r2SCAN": {"cell_angstrom": [10.5, 10.5, 29.0], "elements": "Si O O O O O Si O O O O O Si Si O Si O O O Si O O O Si O Si Si Si O O Si Si O Si Si Si O O O Si Si O Si O O Si O O O O O Si O Si O O O O Si O Si O Si O O O O O O O O O O O O O O O Hf Hf O O O O O Hf Hf Hf Hf O O O O O O O Hf O Hf Hf O Hf O Hf Hf O O O O O Hf O O O O O O Hf O O O Hf O O Hf Hf O Hf O O Hf O Hf Hf O Hf O O O O O O Hf Hf Ba Ba Ca Ba O O Ca O Ca Ba O O Ca O O O", "tags": "1101111100111111100001001000011101100010000010000010101010100010111001111112221212212121112122112122222122211121121221121211111222122122111222111111111111111111", "positions_angstrom": [[10.132, 2.482, 11.697], [8.679, 6.448, 11.573], [5.498, 1.942, 7.681], [5.379, 8.656, 11.772], [0.177, 4.011, 11.551], [3.778, 7.455, 10.022], [2.551, 6.676, 9.354], [8.575, 7.657, 17.909], [8.62, 5.064, 6.582], [3.021, 6.167, 7.888], [4.715, 2.419, 12.07], [7.273, 4.132, 11.014], [5.338, 7.769, 10.468], [6.656, 0.26, 15.0], [0.588, 9.479, 11.694], [5.75, 8.546, 13.41], [6.119, 6.372, 10.61], [2.45, 4.68, 5.678], [6.457, 4.384, 7.91], [3.416, 8.642, 6.142], [3.221, 0.674, 7.321], [8.261, 5.855, 9.108], [1.993, 8.897, 6.938], [6.089, 3.212, 6.859], [6.633, 7.221, 13.649], [8.752, 9.887, 7.204], [2.376, 6.126, 6.373], [6.188, 8.374, 7.693], [5.011, 3.895, 5.856], [4.089, 1.425, 9.743], [1.78, 4.361, 11.475], [3.487, 1.869, 11.239], [9.232, 0.253, 5.904], [7.634, 5.624, 10.644], [8.584, 2.831, 14.237], [0.744, 7.982, 7.465], [3.233, 3.182, 7.674], [9.786, 8.64, 7.376], [1.185, 7.611, 9.013], [7.53, 5.58, 7.697], [8.826, 3.444, 6.483], [0.48, 1.343, 7.521], [0.002, 1.269, 5.962], [3.533, 9.895, 5.112], [1.876, 5.643, 10.395], [3.462, 3.5, 6.075], [7.404, 2.807, 6.011], [4.726, 8.61, 7.076], [8.807, 0.345, 8.523], [3.287, 2.171, 5.168], [7.721, 4.188, 14.35], [3.953, 1.818, 8.223], [0.682, 1.572, 12.456], [2.821, 0.724, 5.715], [2.377, 4.752, 12.872], [9.991, 2.781, 5.555], [8.759, 2.41, 12.57], [9.069, 2.975, 8.025], [1.402, 0.082, 12.516], [6.768, 6.92, 7.275], [9.789, 1.638, 8.582], [0.836, 6.633, 6.535], [0.767, 6.954, 16.408], [7.237, 9.408, 7.029], [2.816, 0.514, 11.776], [9.939, 1.878, 10.167], [2.47, 3.07, 10.766], [3.229, 7.18, 5.461], [1.272, 0.677, 5.201], [4.431, 8.574, 14.262], [1.458, 8.455, 16.492], [6.074, 8.623, 9.275], [0.541, 6.657, 18.102], [0.506, 1.881, 19.874], [8.528, 1.914, 20.157], [9.688, 5.448, 23.715], [1.631, 5.454, 23.754], [7.199, 3.706, 21.946], [2.286, 5.366, 18.222], [0.483, 0.198, 23.335], [2.431, 1.994, 16.364], [9.726, 3.697, 21.757], [1.632, 8.947, 23.754], [0.814, 0.228, 18.048], [4.433, 5.46, 23.696], [9.906, 0.159, 19.633], [3.064, 8.952, 22.219], [9.767, 3.574, 19.608], [2.065, 9.0, 18.457], [3.464, 3.685, 17.999], [4.434, 1.959, 23.697], [0.534, 8.855, 19.732], [9.725, 7.2, 21.758], [4.474, 7.204, 21.737], [8.592, 0.31, 18.109], [5.775, 5.432, 19.495], [8.316, 5.455, 22.242], [3.193, 7.234, 18.248], [8.316, 1.956, 22.242], [0.484, 7.2, 23.336], [7.202, 7.207, 21.946], [5.724, 0.208, 23.329], [4.433, 8.957, 23.693], [1.964, 1.937, 18.434], [0.485, 3.699, 23.336], [1.945, 0.2, 21.936], [4.473, 3.703, 21.741], [10.051, 2.846, 14.856], [7.277, 9.7, 16.041], [3.21, 5.332, 20.063], [5.726, 3.706, 23.329], [5.862, 2.027, 20.002], [3.324, 9.009, 20.102], [6.873, 5.457, 23.759], [3.285, 1.936, 19.999], [1.948, 3.703, 21.939], [9.689, 8.956, 23.714], [7.119, 9.072, 18.089], [5.887, 3.176, 17.646], [1.635, 1.949, 23.754], [4.159, 3.878, 15.101], [5.726, 7.207, 23.326], [8.599, 3.365, 18.036], [1.837, 5.711, 16.206], [4.695, 0.203, 19.643], [7.268, 1.89, 18.519], [3.324, 10.59, 18.07], [3.065, 1.952, 22.222], [6.876, 1.959, 23.764], [7.198, 0.209, 21.947], [4.807, 7.256, 19.508], [6.873, 8.959, 23.76], [3.064, 5.455, 22.222], [4.773, 3.737, 19.636], [1.945, 7.202, 21.934], [8.316, 8.958, 22.24], [8.5, 9.015, 20.087], [8.971, 5.453, 19.998], [5.858, 9.01, 19.818], [4.472, 0.206, 21.74], [9.693, 1.949, 23.71], [9.724, 0.196, 21.755], [9.618, 7.342, 19.54], [4.399, 2.539, 16.358], [5.18, 4.874, 13.083], [6.798, 1.617, 11.01], [-0.003, 7.573, 11.052], [10.054, 10.548, 15.74], [5.208, 0.916, 15.377], [5.85, 7.557, 17.78], [8.564, 6.244, 13.85], [0.934, 3.877, 18.486], [3.249, 9.89, 15.422], [7.27, 5.464, 17.151], [10.032, 6.857, 15.414], [5.978, 0.365, 18.067], [1.704, 3.773, 14.899], [7.747, 1.507, 14.817], [6.594, 10.003, 13.536], [1.567, 10.266, 14.065]]}, "run_times": ["melt and quench of 2 cells with the learned potential PET-MAD, 64 runs (160 atoms): 1,966 to 6,242 s each on 4 vCPUs (AMD EPYC, Intel Xeon).", "r²SCAN relaxation, 128 runs (160 atoms): 118 to 1,112 s each on 16 vCPUs (AMD EPYC, Intel Xeon).", "HSE06 single point, 4 runs (160 atoms): 519 to 1,405 s each on 16 vCPUs (AMD EPYC, Intel Xeon)."]}